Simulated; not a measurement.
{"film": "amorphous InGaZnO₄ of low density (4.75 g/cm³)", "defect": "an oxygen vacancy", "method": "Plane-wave PAW DFT in VASP 6.6.1, with the potentials In_d, Ga_d_GW, Zn, O and H, at 450 eV, in a periodic amorphous cell of about 72 metal atoms, made self-consistent at the one k-point (¼, ¼, ¼). Each run begins with a rough one in PBEsol, which in a charged cell gives a BRMIX warning, as it starts from neutral atoms. Every run is a single point at a structure that r²SCAN relaxed in our DFT code, in a cell that a learned potential had quenched. A defect's structure is a minimum from a search about one site. It needn't be the lowest there, nor its charge the stable one. The cell has one defect for about 100 O, and a uniform background cancels any charge. Its O are matched to the perfect film's by the least movement, which also names any vacant site, and a distance from the defect is from the nearest of that site and its H. r²SCAN and LAK are meta-GGAs, and HSE06 is a screened hybrid. A hyperfine coupling, as ESR or ENDOR sees it, is between the cell's one unpaired electron and a nucleus, with the atoms at rest, scalar relativity and no spin–orbit coupling. It has an isotropic (Fermi contact) part and a dipolar one, and its principal values include both. The core's polarisation is included for O, and left out for the metals. The nuclear g-factors are 5.586 for ¹H, −0.758 for ¹⁷O, 1.231 for ¹¹⁵In, 1.344 for ⁶⁹Ga and 0.350 for ⁶⁷Zn, from PySCF's table. An atom's spin is that within its own sphere, so the atoms' spins add up to less than one, and H's small sphere holds only about 37% of a neutral H atom's. The spread is the share of the atoms over which the spin lies, by the participation ratio of their spins' sizes. The pattern's standard deviation is that in field of all the ESR lines together, resolved splittings included, from the couplings of all the cell's In, Ga and H, taken as those isotopes, over all directions, at a g of 2 and in a much greater field. It isn't one line's width, and where one nucleus gives most of it, ESR may see separate lines. In, Ga and Zn count as bonded to O within 2.65, 2.35 and 2.5 Å, and to H within 2.45, 2.2 and 2.25, and H to O within 1.3.", "film's_making": "The film is modelled by 8 cubic, periodic and stoichiometric cells of 168 atoms, with no surface and no hydrogen of their own. A learned potential cooled each from a melt, at 10 K/ps from 1,900 to 700 K, in a swollen box that it then released, which left it less dense, with wider voids. r²SCAN relaxed the cells to zero pressure, though a cube keeps a shear stress of about 1 GPa, and aged them: it put a vacancy (neutral, and +2) or a proton at each O, or a hydride beside each metal atom, relaxed, undid that and relaxed again, and kept any form that was over 0.04 eV lower with no O–O or metal–metal bond. A wider search can still find lower ones. A sputtered or ALD film isn't made so, and its structure may differ.", "known_errors": "Such a form is almost never the stable one, and many sites have none. Of about 2,100, 99% lay over the mean of the two neighbouring charges in HSE06, and a neutral H atom by 1.7 to 3.2 eV. In eight small radicals in r²SCAN, each element's largest principal values were on average within 3% of those of PySCF with all electrons. In another, whose spin lies in a p orbital of O, r²SCAN's isotropic part there was 50% too large, and HSE06's 4%. At a Zn with spin in its d shell, the core's term that is left out can exceed the isotropic coupling. In six defects' cells in r²SCAN, four k-points moved the largest isotropic coupling by at most 3%, though in three the gap closed, so a larger cell, which wasn't tried, might not hold the electron so. LAK's and HSE06's values are at r²SCAN's structure, and would differ at their own. No second code has repeated a film.", "lab_check": "Against the largest principal values at ten nuclei, of interstitial Zn in ZnSe, H in CaF₂, muonium in MgO and the radicals ZnH, GaO and InO, HSE06's median miss was 5%, with eight within 30%, which passes our bars of 15% and three quarters. r²SCAN's was 5%, and LAK's 6%. But the only Ga and In among them, in GaO and InO, were 46 and 68% too small in HSE06, 30 and 44% in r²SCAN, and 10 and 12% in LAK. We found no measured coupling of a vacancy, or in a film.", "series": "Hyperfine couplings: oxygen vacancies in amorphous InGaZnO₄ of low density (4.75 g/cm³)", "cell": {"name": "cell 7, site 130, from a later search", "atoms_with_no_defect": "In24 Ga24 Zn24 O96", "side_Å": 13.74, "film's_density_g/cm³": 4.75}, "charge": "+1", "metals_about_the_vacant_site_in_the_perfect_film": "In2Ga", "atoms_within_4_Å_of_the_defect_or_described_below,_by_their_numbers_in_this_cell,_xyz_in_Å": "the vacant site: 0.00 0.00 0.00; Ga 39: -0.84 -0.76 1.37; In 20: 0.11 -0.57 -2.24; In 18: 1.00 2.36 -0.35; O 112: 0.60 1.40 -2.12; Zn 61: 1.79 -0.11 2.01; O 87: -2.25 0.48 1.44; O 129: 2.39 1.21 0.69; O 119: 0.13 -0.74 2.95; Ga 45: -1.40 2.08 1.75; O 107: -1.71 -1.54 -2.14; O 85: -1.48 -2.45 1.41; O 140: 0.20 1.97 2.60; O 158: -0.94 3.12 0.28; O 139: 1.08 -2.42 -2.14; O 120: 2.68 -1.75 1.44; In 22: 0.03 0.89 4.45; In 7: 3.65 2.71 1.34", "electrons": "one more than O²⁻, OH⁻, H⁻ and H₂ need", "spin's_spread": {"r²SCAN": 0.04, "LAK": 0.041, "HSE06": 0.035}, "atom_with_the_most_spin_in_its_sphere": {"r²SCAN": "Ga 39", "LAK": "Ga 39", "HSE06": "Ga 39"}, "nuclei,_which_are_any_H_and_the_atoms_with_the_most_spin_or_contact_density": [{"nucleus": "⁶⁹Ga of atom 39", "neighbours": "O at 1.80, 1.86 and 1.88 Å; nearest metal Zn at 2.79 Å", "from_the_defect_Å": 1.78, "in_the_perfect_film": "O at 1.81, 1.82, 1.87 and 1.89 Å; nearest metal Zn at 2.87 Å", "moved_from_there_Å": 0.07, "spin_in_s,_p_and_d": {"r²SCAN": "0.091 0.098 0.006", "LAK": "0.093 0.095 0.005", "HSE06": "0.094 0.100 0.009"}, "isotropic_coupling_MHz": {"r²SCAN": 1758, "LAK": 1811, "HSE06": 1783}, "principal_values_MHz": {"r²SCAN": [1692, 1694, 1887], "LAK": [1742, 1743, 1947], "HSE06": [1715, 1717, 1918]}}, {"nucleus": "¹⁷O of atom 119", "neighbours_(and_how_many_O_each_metal_has)": "Ga at 1.86 Å (3 O), Zn at 2.01 Å (4 O), In at 2.22 Å (5 O)", "from_the_defect_Å": 3.04, "in_the_perfect_film": "Ga at 1.87 Å (4 O), Zn at 2.00 Å (4 O), In at 2.20 Å (5 O)", "moved_from_there_Å": 0.02, "spin_in_s,_p_and_d": {"r²SCAN": "0.005 0.062 0.000", "LAK": "0.005 0.063 0.000", "HSE06": "0.005 0.064 0.000"}, "isotropic_coupling_MHz": {"r²SCAN": -41.0, "LAK": -42.4, "HSE06": -40.5}, "principal_values_MHz": {"r²SCAN": [-28.3, -28.8, -65.9], "LAK": [-30.6, -31.0, -65.6], "HSE06": [-27.2, -27.8, -66.5]}}, {"nucleus": "¹⁷O of atom 87", "neighbours_(and_how_many_O_each_metal_has)": "Ga at 1.84 Å (4 O), Ga at 1.88 Å (3 O), Ga at 1.94 Å (4 O)", "from_the_defect_Å": 2.72, "in_the_perfect_film": "Ga at 1.84 Å (4 O), Ga at 1.89 Å (4 O), Ga at 1.92 Å (4 O)", "moved_from_there_Å": 0.19, "spin_in_s,_p_and_d": {"r²SCAN": "0.007 0.053 0.000", "LAK": "0.007 0.057 0.000", "HSE06": "0.007 0.051 0.000"}, "isotropic_coupling_MHz": {"r²SCAN": -61.4, "LAK": -63.2, "HSE06": -62.6}, "principal_values_MHz": {"r²SCAN": [-50.2, -50.7, -83.4], "LAK": [-52.1, -52.5, -85.0], "HSE06": [-51.5, -52.0, -84.4]}}, {"nucleus": "¹¹⁵In of atom 20", "neighbours": "O at 2.04, 2.06, 2.07 and 2.09 Å; nearest metal In at 3.04 Å", "from_the_defect_Å": 2.32, "in_the_perfect_film": "O at 2.10, 2.11, 2.12, 2.14 and 2.15 Å; nearest metal In at 3.09 Å", "moved_from_there_Å": 0.18, "spin_in_s,_p_and_d": {"r²SCAN": "0.009 0.007 0.005", "LAK": "0.006 0.005 0.006", "HSE06": "0.009 0.007 0.005"}, "isotropic_coupling_MHz": {"r²SCAN": 258, "LAK": 177, "HSE06": 247}, "principal_values_MHz": {"r²SCAN": [244, 248, 280], "LAK": [163, 168, 200], "HSE06": [233, 237, 272]}}, {"nucleus": "¹¹⁵In of atom 7", "neighbours": "O at 2.06, 2.11, 2.17, 2.19 and 2.25 Å; nearest metal Zn at 2.99 Å", "from_the_defect_Å": 4.74, "in_the_perfect_film": "O at 2.02, 2.10, 2.17, 2.22 and 2.22 Å; nearest metal Zn at 3.01 Å", "moved_from_there_Å": 0.07, "spin_in_s,_p_and_d": {"r²SCAN": "0.003 0.002 0.000", "LAK": "0.002 0.002 0.000", "HSE06": "0.003 0.002 0.000"}, "isotropic_coupling_MHz": {"r²SCAN": 76.6, "LAK": 67.0, "HSE06": 71.7}, "principal_values_MHz": {"r²SCAN": [74.6, 74.8, 80.2], "LAK": [64.9, 65.1, 71.0], "HSE06": [69.9, 70.0, 75.3]}}, {"nucleus": "¹¹⁵In of atom 22", "neighbours": "O at 2.07, 2.10, 2.14, 2.22 and 2.24 Å; nearest metal Zn at 3.17 Å", "from_the_defect_Å": 4.54, "in_the_perfect_film": "O at 2.07, 2.11, 2.17, 2.20 and 2.24 Å; nearest metal Zn at 3.16 Å", "moved_from_there_Å": 0.04, "spin_in_s,_p_and_d": {"r²SCAN": "0.003 0.001 0.000", "LAK": "0.002 0.001 0.000", "HSE06": "0.003 0.001 0.000"}, "isotropic_coupling_MHz": {"r²SCAN": 89.0, "LAK": 69.1, "HSE06": 82.4}, "principal_values_MHz": {"r²SCAN": [87.3, 87.8, 91.8], "LAK": [67.5, 68.0, 71.9], "HSE06": [80.6, 81.2, 85.4]}}], "ESR_pattern's_standard_deviation_mT": {"whole": {"r²SCAN": 77.4, "LAK": 76.1, "HSE06": 77.5}, "without_the_nucleus_that_adds_most": {"r²SCAN": 32.3, "LAK": 23.2, "HSE06": 30.4}}, "run_times": ["r²SCAN single point with spin, and hyperfine couplings, in VASP (167 atoms): 2,788 s on 16 vCPUs (AMD EPYC).", "LAK single point with spin, and hyperfine couplings, in VASP (167 atoms): 2,842 s on 16 vCPUs (AMD EPYC).", "HSE06 single point with spin, and hyperfine couplings, in VASP (167 atoms): 3,092 s on 32 vCPUs (AMD EPYC)."]}